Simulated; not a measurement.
{"formula": "NaLiMgO2", "space_group": "P3m1", "property": "Bader charges", "method": {"name": "r²SCAN, with Bader's analysis of the density", "program": "our DFT code", "known_error": "In our tests on over 100 crystals, our DFT code's and VASP's mean charges of an element differed by 0.01 e in the median, and by about 0.3 e at most, in perchlorates, where our DFT code's match a calculation with all the electrons."}, "notes": ["A Bader charge is not an oxidation state: in a salt it's usually smaller, and in an alloy it also counts how the atoms share the space.", "Our own script averages the atoms' charges, and gives any maximum of the density on a bond between two like atoms of a non-metal or metalloid to those atoms.", "The remaining notes are on the crystal's structure and ground state.", "The gap in r²SCAN is typically 20 to 30% too narrow, by our tests."], "values": {"mean_charges_e": {"Na": 0.85, "Li": 0.87, "Mg": 1.71, "O": -1.71}, "mean_basin_volumes_Å3": {"Na": 8.2, "Li": 2.9, "Mg": 5.1, "O": 19.0}}, "structure": {"cell": {"a": 3.289, "c": 5.791}, "sites": [["Na", "1a", 0, 0, 0], ["Li", "1b", "1/3", "2/3", 0.2968], ["Mg", "1c", "2/3", "1/3", 0.5958], ["O", "1b", "1/3", "2/3", 0.699], ["O", "1c", "2/3", "1/3", 0.2556]], "relaxed_in": "r²SCAN", "starting_structure": "a calculated one, made by putting other elements into a structure from the Materials Project or the Crystallography Open Database and relaxing it with the learned potential PET-OMat"}, "ground_state": {"method": "r²SCAN", "program": "our DFT code", "energy_above_hull_meV_per_atom": 37, "magnetic_order": "none"}, "run_times": {"this_property": ["Our DFT code, r²SCAN single point with Bader charges (5 atoms, 847 k-points): 5 s on 4 vCPUs (Intel Xeon)."]}}